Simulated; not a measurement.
{"formula": "Tm3Pt2Ga9", "space_group": "Immm", "property": "Bader charges", "method": {"name": "r²SCAN, with Bader's analysis of the density", "program": "our DFT code", "known_error": "In our tests on ten compounds of lanthanides with 4f in the core, our DFT code's charge on the lanthanide was 0.03 to 0.08 e higher than VASP's, and no other element's differed by more."}, "notes": ["Sites are numbered by element in the order of the structure's list, and are given only where an element's atoms differ by 0.05 e or more.", "A Bader charge is not an oxidation state: in a salt it's usually smaller, and in an alloy it also counts how the atoms share the space.", "Our own script averages the atoms' charges, and gives any maximum of the density on a bond between two like atoms of a non-metal or metalloid to those atoms.", "Electrons between the atoms, as in an electride, count as an atom's unless the density has a maximum there.", "The values leave out spin–orbit coupling.", "The remaining notes are on the crystal's structure and ground state.", "Tm is calculated as trivalent, with its 4f electrons held in the core, so their moment and levels are left out. Its PAW file is pslibrary's, regenerated with an added f projector that was set by agreement with VASP.", "The ground state's values with spin–orbit coupling are our DFT code's without it, plus the changes that VASP finds in r²SCAN, since our DFT code can't add it with our PAW files that hold 4f electrons in the core."], "structure": {"cell": {"a": 4.145, "b": 9.927, "c": 12.133}, "sites": [["Tm", "2a", 0, 0, 0], ["Tm", "4i", 0, 0, 0.3233], ["Pt", "4h", 0, 0.2252, 0.5], ["Ga", "2d", 0.5, 0, 0.5], ["Ga", "8l", 0, 0.2807, 0.1306], ["Ga", "8l", 0, 0.376, 0.332]], "relaxed_in": "r²SCAN", "starting_structure": "a calculated one from the Materials Project"}, "values": {"mean_charges_e": {"Tm": 1.59, "Pt": -1.47, "Ga": -0.2}, "charges_of_unlike_sites_e": {"Ga1": -0.27, "Ga2": -0.01, "Ga3": -0.37}, "mean_basin_volumes_Å3": {"Tm": 15.9, "Pt": 23.0, "Ga": 17.3}}, "ground_state": {"method": "r²SCAN", "program": "our DFT code", "energy_above_hull_meV_per_atom": 21, "magnetic_order_without_4f_moments": "none"}, "run_times": {"this_property": ["Our DFT code, r²SCAN single point with Bader charges (14 atoms, 375 k-points): 18 s on 16 vCPUs (AMD EPYC)."]}}